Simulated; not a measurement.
{"formula": "Pd3As2S8", "space_group": "P-3m1", "property": "band gap", "method": {"name": "HSE06, without phonons or spin–orbit coupling, but for the values that name the coupling", "program": "dft", "known_error": "In our tests on nine compounds of Pd, Pt or Ir without moments, none an oxide, fluoride or chloride, HSE06 missed the measured gap by 0.3 eV on average, either way."}, "notes": ["HSE06's band edges were sought on its k-mesh, at points where the ground state's bands lie at or near their edges, and where its own levels pointed to a narrower gap. So a place that symmetry doesn't fix is usually taken from those bands, and is only rough.", "Coordinates of k are in the reciprocal axes of the conventional cell."], "values": {"band_gap_eV": 2.08, "gap_type": "indirect", "valence_top_at": "A", "conduction_bottom_at": "near k = (0, 0, 0.3)", "least_direct_gap_eV": 2.14, "least_direct_gap_at": "near k = (0, 0, 0.4)", "band_gap_with_spin_orbit_eV": 2.0}, "structure": {"cell": {"a": 6.901, "c": 7.436}, "sites": [["Pd", "3e", 0.5, 0, 0], ["As", "2d", "1/3", "2/3", 0.3429], ["S", "2d", "1/3", "2/3", 0.6177], ["S", "6i", 0.1751, 0.8249, 0.1769]], "relaxed_in": "r²SCAN+rVV10", "starting_structure": "a calculated one from the Open Quantum Materials Database"}, "ground_state": {"method": "r²SCAN+rVV10", "program": "dft", "energy_above_hull_meV_per_atom": 91, "band_gap_eV": 1.29, "magnetic_order": "none"}, "notes_on_the_results": {"notes": ["At their nearest, the two edges' k-points lie 0.17 Å⁻¹ apart.", "The gap with spin–orbit coupling is HSE06's, less the 0.08 eV that the coupling takes from the gap in r²SCAN on this structure."]}, "run_times": {"this_property": ["HSE06 single point with band energies (13 atoms, 4×4×4 k-mesh, bands at 4 k-points): 37 s on 16 vCPUs (AMD EPYC).", "r²SCAN single point, 2 runs (13 atoms): 9 s (36 k-points) and 15 s (144 k-points) on 4 vCPUs (AMD EPYC).", "r²SCAN single point with band energies, 2 runs (13 atoms, 36 k-points): 17 s (bands at 40 k-points) and 17 s (bands at 25 k-points) on 4 vCPUs (AMD EPYC).", "r²SCAN+SOC single point with band energies (13 atoms, 36 k-points, with a search for the band edges over many further k-points): 10 s on 16 vCPUs (AMD EPYC).", "Together these used 16 vCPU-minutes.", "Of these, the runs added for a study of the band edges with spin–orbit coupling (methods run: r²SCAN, r²SCAN+SOC) used 6.5 vCPU-minutes.", "A calculation may also rest on runs that weren't added for it."]}}